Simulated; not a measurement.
{"formula": "SrAu2Te2", "space_group": "P-3m1", "property": "band gap", "method": {"name": "HSE06, without phonons or spin–orbit coupling, but for the values that name the coupling", "program": "dft", "known_error": "In our tests HSE06 closed several narrow gaps, of up to 0.3 eV, and an optical one of 0.75 eV. A zero can also be false where the real crystal has a lower symmetry."}, "notes": ["The calculation keeps the crystal's symmetry, so it could miss a gap that needs orbitals or charges to order, or atoms to pair."], "structure": {"cell": {"a": 4.667, "c": 7.799}, "sites": [["Sr", "1a", 0, 0, 0], ["Au", "2d", "1/3", "2/3", 0.2569], ["Te", "2d", "1/3", "2/3", 0.7161]], "relaxed_in": "r²SCAN+rVV10", "starting_structure": "a calculated one from the Alexandria database"}, "values": {"band_gap_eV": 0.0, "band_gap_with_spin_orbit_eV": 0.0}, "ground_state": {"method": "r²SCAN+rVV10", "program": "dft", "energy_above_hull_meV_per_atom": 121, "band_gap_eV": 0.0, "band_gap_with_spin_orbit_eV": 0.0, "magnetic_order": "none"}, "notes_on_the_results": {"notes": ["The bands touch, cross or nearly do, so any gap is under 0.05 eV.", "The band edges aren't followed once the gap has closed, so how far the bands overlap or have crossed is unknown.", "When HSE06 is made self-consistent with spin–orbit coupling, any gap is still under 0.05 eV."]}, "run_times": {"this_property": ["HSE06 single point with band energies (5 atoms, 144 k-points, bands at 6 k-points): 60 s on 16 vCPUs (AMD EPYC).", "HSE06+SOC single point with band energies (5 atoms, 144 k-points, bands at 2 k-points): 4.8 min on 16 vCPUs (AMD EPYC).", "Together these used 93 vCPU-minutes."]}}